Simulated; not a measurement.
{"formula": "Ba2NF", "space_group": "R-3m", "property": "Seebeck coefficient against doping and temperature", "of": {"carriers": "electrons"}, "method": {"name": "Boltzmann equation at a constant relaxation time, on HSE06's bands with spin–orbit coupling, as our own script fitted them to its levels and r²SCAN's", "program": "The DFT code and BoltzTraP2 26.3.1"}, "notes": ["BoltzTraP2 interpolated the bands from 166 k-points that symmetry leaves distinct, and misses further points near the edges by about 1 meV.", "Each mass is that of one parabolic band with as many electrons and the same conductivity or Seebeck coefficient.", "The values without an axis are for grains of all orientations side by side.", "While one sign of carrier conducts, the coefficient depends on how the relaxation time changes with energy, and not on its length. The second set of values has scattering in proportion to the density of states, which in doped crystals missed measurements by more, nearly always falling short, and sometimes had the wrong sign.", "The highest power factor is sought among the dopings of 10¹⁷ to 10²¹ per cm³ that give the coefficient the carriers' own sign, and leave the Fermi level within 0.5 eV of the gap.", "Doping only moves the Fermi level in the static crystal's bands, which is crude at 10²¹ per cm³. Phonon drag and polarons are left out, and whether the crystal can be so doped or so heated isn't calculated.", "The remaining notes are on the crystal's structure and ground state.", "The gap in r²SCAN is typically 20 to 30% too narrow, by our tests."], "caution": "Some of these results are doubtful; see the notes after them.", "structure": {"cell": {"a": 3.995, "c": 19.917}, "sites": [["Ba", "6c", 0, 0, 0.2578], ["N", "3a", 0, 0, 0], ["F", "3b", 0, 0, 0.5]], "relaxed_in": "r²SCAN", "starting_structure": "a calculated one from the Materials Project"}, "values": {"net_doping_per_cm3": [1e+18, 1e+19, 1e+20, 1e+21], "seebeck_coefficient_microvolt_per_K": {"300 K": [-524, -327, -146, -39], "600 K": [-614, -416, -224, -76], "900 K": [-667, -469, -275, -108]}, "seebeck_coefficient_with_scattering_by_density_of_states_microvolt_per_K": {"300 K": [-475, -281, -111, -24], "600 K": [-567, -370, -182, -50], "900 K": [-620, -422, -230, -75]}, "seebeck_coefficient_by_axis_microvolt_per_K": {"a": {"300 K": [-524, -328, -146, -39], "600 K": [-614, -416, -225, -77], "900 K": [-668, -470, -275, -109]}, "c": {"300 K": [-524, -327, -146, -38], "600 K": [-613, -416, -224, -74], "900 K": [-666, -468, -273, -105]}}, "conductivity_over_relaxation_time_1e18_per_ohm_m_s": {"300 K": [0.051, 0.5, 5.0, 48], "600 K": [0.05, 0.5, 5.0, 48], "900 K": [0.049, 0.49, 4.9, 47]}, "conductivity_over_relaxation_time_by_axis_1e18_per_ohm_m_s": {"a": {"300 K": [0.051, 0.51, 5.0, 48], "600 K": [0.05, 0.5, 5.0, 48], "900 K": [0.049, 0.49, 4.9, 48]}, "c": {"300 K": [0.05, 0.5, 5.0, 47], "600 K": [0.05, 0.5, 4.9, 47], "900 K": [0.049, 0.49, 4.8, 46]}}, "fermi_level_above_the_conduction_band_bottom_eV": {"300 K": [-0.09, -0.03, 0.05, 0.28], "600 K": [-0.24, -0.12, 0.02, 0.27], "900 K": [-0.41, -0.23, -0.04, 0.26]}, "conductivity_mass_in_electron_masses": {"300 K": [0.56, 0.56, 0.56, 0.59], "600 K": [0.57, 0.57, 0.57, 0.59], "900 K": [0.57, 0.57, 0.58, 0.59]}, "seebeck_mass_in_electron_masses": {"300 K": [1.3, 1.3, 1.3, 1.3], "600 K": [1.3, 1.3, 1.3, 1.3], "900 K": [1.3, 1.3, 1.3, 1.3]}, "highest_power_factor_over_relaxation_time_1e10_W_per_m_K2_s": {"300 K": 11, "600 K": 30, "900 K": 56}, "doping_at_that_power_factor_per_cm3": {"300 K": 1e+20, "600 K": 4e+20, "900 K": 7e+20}, "seebeck_coefficient_at_that_power_factor_microvolt_per_K": {"300 K": -131, "600 K": -132, "900 K": -128}, "gap_of_these_bands_eV": 1.89}, "ground_state": {"method": "r²SCAN", "program": "dft", "energy_above_hull_meV_per_atom": 0, "magnetic_order": "none"}, "notes_on_the_results": {"notes": ["The bands are r²SCAN's, corrected by a fit to HSE06's own levels at 64 k-points. Near the edges the fit misses a point that is left out of it by about 1 meV, on average.", "The bands have a gap of 1.89 eV, against a gap of 1.19 eV in r²SCAN with spin–orbit coupling.", "Within 0.3 eV of their bottom, the conduction bands have minima at the zone-boundary point k = (0, 0.5, 1) (3 valleys). Here k is in the reciprocal axes of the conventional cell. Valleys with a barrier of under 15 meV between them count as one.", "The remaining notes are on the crystal's structure and ground state.", "Learned potentials relaxed some other structures of this formula and put them higher, and DFT didn't calculate them, so one may still be lower."], "on_the_method": {"known_error": "In our only tests with gaps over 1 eV in r²SCAN, on three oxides and TiCoSb, whose gaps reach 2.2 eV, it fell short of all 14 measured coefficients, typically by a third."}}, "run_times": {"this_property": ["r²SCAN+SOC single point with band energies, 3 runs (4 atoms, 108 k-points): from 11 s (bands at 16 k-points) to 12 s (bands at 48 k-points) on 4 vCPUs (AMD EPYC), summing to 35 s.", "r²SCAN+SOC single point with band energies (4 atoms, 108 k-points, bands at 97 k-points): 9 s on 16 vCPUs (AMD EPYC).", "Gaussian-process model of a hybrid's correction to the bands, 3 runs: 2 s each on 4 vCPUs (AMD EPYC), summing to 6 s.", "HSE06+SOC single point with band energies, 2 runs (4 atoms, 108 k-points, light settings): 31 s (bands at 20 k-points) and 43 s (bands at 28 k-points) on 16 vCPUs (AMD EPYC).", "BoltzTraP2, band interpolation and Boltzmann transport (4 atoms, 4 bands, 166 irreducible k-points): 8 s on 4 vCPUs (AMD EPYC).", "BoltzTraP2, band interpolation and search for valleys (4 atoms, 4 bands, 166 irreducible k-points): 5 s on 4 vCPUs (AMD EPYC).", "Together these used 26 vCPU-minutes."]}}